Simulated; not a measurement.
{"formula": "Sr2Ca2IrO6", "space_group": "C2", "property": "orbital make-up of the electronic states", "method": {"name": "r²SCAN, with Löwdin's projections of the states", "program": "our DFT code", "known_error": "In our tests on 61 crystals, our DFT code and VASP agreed within 0.05 eV on a centre and 1 point on a share nine times in ten, but another choice of orbitals often changes a share by 10 to 60% of itself, and typically moves a centre by 0.1 eV, or by 0.3 for an early metal's d and 0.7 for a metal's p."}, "notes": ["Our DFT code projects the states on free atoms' orbitals, made orthogonal by Löwdin's method, and our own script averages over energy, so counts and shares are approximate.", "A shell's centre is the mean energy of the middle 80% of its filled states, over all its element's atoms, and its marks are the means around their 10% and 90% points. Its count includes its share of the bonds, so a formally empty shell has one too.", "What a shell has below the lowest energy that is counted, as in the 2s bands of N, O and F, is left out, so its count can be short.", "Energies are from the valence-band top, and states are counted down to −12 eV. A shell may have gaps between its marks, so its centre is a mean and needn't be a level. Weight in a distant band can pull a mark far out, and the centre too.", "The shares of the highest filled and the lowest empty state are means over any states that are degenerate with them. Those within 0.3 eV can differ, since a flatter band nearby can outweigh that state.", "The rest of the states lies in shells that aren't named, such as most elements' outer s, or in no orbital, as between the atoms. Most metals' empty p shells aren't projected on, so their neighbours' counts and shares take in part of that weight.", "The empty d shells of Sr and Ca are projected on for the shares, and not for the counts.", "The d shells of Sr and Ca are wide enough to take in part of the neighbours' states, so their weight in the filled states can be too high.", "These states are calculated without spin–orbit coupling, which would split Ir 5d, and could mix or swap the make-up of the band edges.", "The remaining notes are on the crystal's structure and ground state.", "The ground state's two gaps alone don't show whether spin–orbit coupling has inverted the bands.", "The magnetic orders were compared without spin–orbit coupling, which is strong on Ir, and can change which is lowest.", "r²SCAN can choose the wrong magnetic order, or give one to a crystal that really has none."], "caution": "The crystal's structure or ground state is in some doubt; see the notes after the results.", "structure": {"cell": {"a": 9.468, "b": 9.608, "c": 6.675, "beta": 92.47}, "sites": [["Sr", "2a", 0, 0, 0], ["Sr", "2b", 0, 0.2333, 0.5], ["Sr", "4c", 0.1792, 0.5499, 0.6376], ["Ca", "2a", 0, 0.3652, 0], ["Ca", "2b", 0, 0.8668, 0.5], ["Ca", "4c", 0.1743, 0.6865, 0.1424], ["Ir", "4c", 0.2478, 0.8658, 0.7533], ["O", "4c", 0.0617, 0.7595, 0.8054], ["O", "4c", 0.0691, 0.4752, 0.2945], ["O", "4c", 0.1359, 0.0383, 0.6739], ["O", "4c", 0.1363, 0.1957, 0.1673], ["O", "4c", 0.2329, 0.8007, 0.4625], ["O", "4c", 0.238, 0.422, 0.9584]], "relaxed_in": "r²SCAN", "starting_structure": "a calculated one from the Materials Project"}, "values": {"filled_shells": {"Ir 5d": {"electrons_per_atom": 6.7, "centre_eV": -3.68, "lower_mark_eV": -6.0, "upper_mark_eV": -0.3}, "O 2p": {"electrons_per_atom": 5.2, "centre_eV": -3.45, "lower_mark_eV": -5.7, "upper_mark_eV": -1.7}}, "shares_within_0.3_eV_of_the_valence_band_top_percent": {"Ir 5d": 54, "O 2p": 40, "Sr 4d": 2, "Ca 3d": 2, "the rest": 2}, "shares_within_0.3_eV_of_the_conduction_band_bottom_percent": {"Ir 5d": 59, "O 2p": 33, "Sr 4d": 3, "Ca 3d": 2, "the rest": 2}, "shares_of_the_highest_filled_state_percent": {"Ir 5d": 53, "O 2p": 43, "Ca 3d": 2, "Sr 4d": 1, "the rest": 1}, "shares_of_the_lowest_empty_state_percent": {"Ir 5d": 61, "O 2p": 27, "Sr 4d": 5, "Ca 3d": 3, "the rest": 3}, "other_spins_edge_below_the_valence_band_top_eV": 0.2, "other_spins_edge_above_the_conduction_band_bottom_eV": 2.84, "top_and_bottom_have_opposite_spins": false}, "ground_state": {"method": "r²SCAN", "program": "our DFT code", "energy_above_hull_meV_per_atom": 21, "magnetic_order": "ferromagnetic", "kind_of_order_is_decided_in_this_method": false}, "notes_on_the_results": {"notes": ["The remaining notes are on the crystal's structure and ground state.", "The magnetic order is undecided, since the lowest states are too close to rank with confidence.", "The gap depends on the order: in r²SCAN and on the same k-points, another state, with opposed spins and no net moment, has a gap of 0.27 eV.", "Without a U, the gap in r²SCAN of a compound with moments on an open d shell can be several times too narrow."]}, "run_times": {"this_property": ["Our DFT code, r²SCAN single point with density of states, 2 runs (22 atoms, 6×6×6 k-mesh, 9×9×9 k-mesh for the density of states, spin-polarised): 4.5 to 4.8 min each on 16 vCPUs (AMD EPYC).", "Of these, the runs added for the analysis of the shells (methods run: r²SCAN) used 77 vCPU-minutes.", "Of these, the runs added for the analysis of the band edges (methods run: r²SCAN) used 71 vCPU-minutes.", "A calculation may also rest on runs that weren't added for it."]}}